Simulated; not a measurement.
{"formula": "Fr2TcCl6", "space_group": "Fm-3m", "property": "lattice thermal conductivity", "of": {"temperature_K": 300}, "method": {"name": "the phonons' Boltzmann equation with three-phonon, four-phonon and isotope scattering but none by spins, and wave-like tunnelling between branches, on forces from r²SCAN+rVV10", "program": "The DFT code, phono3py 4.13 and FourPhonon 1.3, with our own scripts for the force constants"}, "notes": ["The crystal is taken as perfectly ordered, and any mixing of its elements on one kind of site, as in a solid solution, would usually lower the conductivity, and greatly if their masses differ widely.", "The conductivity is a mean over directions, for the perfect lattice as it is at 0 K, whether or not that survives to this temperature.", "The force constants were fitted to the forces in 28 randomly displaced supercells, with Born charges found by perturbation theory with PBEsol+U, on the crystal as relaxed in that, with a U of 3.5 eV on Tc.", "The strongest bonds set the cubic forces' share, which says little of a loosely held atom.", "The carriers' medians are weighted by the heat that each mode carries, and that of the free path needn't be the product of the other two. These medians follow whichever modes still carry the heat, so more scattering can raise them.", "Branches are counted from the lowest at each wavevector.", "The phonons' mesh has 1,331 wavevectors, and a listed mode's share of the heat is that of all its equivalent wavevectors together. The modes nearest Γ also stand for the longer waves that the mesh misses, so their shares, and those of the lowest frequencies, depend on the mesh. The four-phonon rates are sampled at random, so the lifetime and share of a mode that is scattered mostly that way can be far off.", "Tunnelling between branches is in the conductivity, and is left out of the shares of the heat and of the medians.", "The heat capacity and the diffusivity too are the vibrations' alone.", "Fr and Tc are each taken as one isotope, and the defects that radioactive decay leaves in a real crystal, which lower its conductivity, are left out.", "Wavevectors q are in the reciprocal axes of the conventional cell.", "The vibrations are calculated without spin–orbit coupling, which can shift them with such heavy atoms.", "The remaining notes are on the crystal's structure and ground state.", "Nearly all the compounds of Fr from which the hull is built are copies of like elements' compounds, so a missing competing phase is likelier than usual.", "Without a U, the gap in r²SCAN+rVV10 of a compound with moments on an open d shell can be several times too narrow.", "r²SCAN+rVV10 can choose the wrong magnetic order, or give one to a crystal that really has none."], "caution": "Some of these results are doubtful; see the notes after them.", "structure": {"cell": {"a": 10.322}, "sites": [["Fr", "8c", 0.25, 0.25, 0.25], ["Tc", "4a", 0, 0, 0], ["Cl", "24e", 0.2296, 0, 0]], "relaxed_in": "r²SCAN+rVV10", "starting_structure": "a guess, made by putting other elements into another crystal's structure, with its cell estimated from like compounds, by learned potentials and a fit to DFT's volumes"}, "values": {"conductivity_W_per_m_K": 1.1, "isotopically_pure_conductivity_W_per_m_K": 1.1, "conductivity_in_100_nm_grains_W_per_m_K": 0.8, "frequency_below_which_heat_is_carried_in_100_nm_grains_cm-1": {"50%": 28, "90%": 52}, "percent_of_heat_by_the_lowest_three_branches_in_100_nm_grains": 85, "lattice_thermal_diffusivity_mm2_per_s": 0.86, "isochoric_heat_capacity_MJ_per_m3_K": 1.28, "heat_carriers": {"median_free_path_nm": 24, "median_speed_km_per_s": 1.3, "median_lifetime_ps": 19, "percent_of_heat_capacity_that_carries_half_the_heat": 1.1}, "frequency_below_which_heat_is_carried_cm-1": {"50%": 25, "90%": 45}, "percent_of_heat_by_frequency_cm-1": {"0 to 10": 11, "10 to 20": 30, "20 to 30": 27, "30 to 40": 21, "40 to 50": 3, "50 to 60": 2, "60 to 70": 1, "70 to 80": 1, "over 80": 4}, "percent_of_heat_by_branch": {"1": 32, "2": 29, "3": 29, "4": 1, "5": 1, "6": 4, "7 to 27": 6}, "modes_that_carry_the_most_heat": [{"branch": 3, "at": "q = (1/11, 1/11, 1/11)", "equivalent_wavevectors": 8, "frequency_cm-1": 12, "speed_km_per_s": 2.4, "lifetime_ps": 69, "percent_of_heat": 6.3}, {"branch": 3, "at": "q = (2/11, 0, 0)", "equivalent_wavevectors": 6, "frequency_cm-1": 13, "speed_km_per_s": 2.2, "lifetime_ps": 72, "percent_of_heat": 3.8}, {"branch": 3, "at": "q = (3/11, 1/11, 1/11)", "equivalent_wavevectors": 24, "frequency_cm-1": 22, "speed_km_per_s": 2.2, "lifetime_ps": 19, "percent_of_heat": 3.2}, {"branch": 1, "at": "q = (3/11, 1/11, 1/11)", "equivalent_wavevectors": 24, "frequency_cm-1": 13, "speed_km_per_s": 1.4, "lifetime_ps": 48, "percent_of_heat": 3.1}, {"branch": 1, "at": "q = (2/11, 2/11, 0)", "equivalent_wavevectors": 12, "frequency_cm-1": 9, "speed_km_per_s": 1.1, "lifetime_ps": 130, "percent_of_heat": 3.0}, {"branch": 3, "at": "q = (2/11, 2/11, 0)", "equivalent_wavevectors": 12, "frequency_cm-1": 19, "speed_km_per_s": 2.2, "lifetime_ps": 31, "percent_of_heat": 2.8}, {"branch": 1, "at": "q = (1/11, 1/11, 1/11)", "equivalent_wavevectors": 8, "frequency_cm-1": 6, "speed_km_per_s": 1.2, "lifetime_ps": 110, "percent_of_heat": 2.5}, {"branch": 2, "at": "q = (1/11, 1/11, 1/11)", "equivalent_wavevectors": 8, "frequency_cm-1": 6, "speed_km_per_s": 1.2, "lifetime_ps": 110, "percent_of_heat": 2.5}], "heat_capacity_weighted_anharmonic_linewidth_percent_of_frequency": 4.2, "that_linewidth_without_four_phonon_scattering_percent": 2.7, "cubic_forces_at_classical_thermal_displacements_percent_of_harmonic": 22, "four_phonon_percent_of_heat_carrying_phonons_scattering": 19, "tunnelling_percent_of_conductivity": 7}, "ground_state": {"method": "r²SCAN+rVV10", "program": "dft", "energy_above_hull_meV_per_atom": 0, "magnetic_order": "antiferromagnetic"}, "notes_on_the_results": {"notes": ["The forces are those of the antiferromagnetic state that was calculated, at 0 K. Its spins then have less symmetry than the crystal, so the fit averages the force constants over their domains, and misses the harmonic forces by 0.7%. Heat that the spins carry is left out, and so is their scattering of phonons. That scattering would lower the lattice's part, above all where the spins are disordered. In our test at 300 K, MnF₂, MnO and MnTe, and NiO and Fe₂O₃ with a U, came out at 0.7 to 1.4 times their measured conductivities, but Cr₂O₃ at 3.4 times.", "The conductivity would be 28% higher without four-phonon scattering, and 1% lower in the relaxation-time approximation.", "Our own correction for the longest sound waves, which phono3py's mesh samples poorly, gives 9% of the conductivity.", "The grains' walls are taken to scatter every phonon. The conductivity in grains includes 0.07 W/(m K) of tunnelling, which was calculated again with the walls' scattering added to the modes' widths.", "Tunnelling isn't calculated again for the mean values without four-phonon scattering and with one isotope of each element, but is held at 0.07 W/(m K).", "By the fitted force constants, the lowest optical mode at Γ is 45 cm⁻¹, with 99% of its kinetic energy on Fr; and the lowest mode of the waves that double the cell, at L, is 26 cm⁻¹, moving the atoms mostly across the wavevector, with 62% of its kinetic energy on Fr, 25% on Cl and 13% on Tc. Under 40 cm⁻¹ the fit can be off by tens of cm⁻¹, and can hide a weak instability. A mode can be low because its atoms are heavy, so these shares needn't show which atom is held most loosely.", "At 300 K its phonons are strongly damped. Heat then also shifts their frequencies, which is left out, and can change the value by a third or more.", "A separate calculation of its harmonic spectrum, by frozen waves, found no imaginary mode at its own wavevectors."], "on_the_method": {"known_error": "In our test of r²SCAN near 300 K on 7 crystals with such strongly damped phonons, it was typically a factor of 1.4 from the measured value, and mostly too low. None of those was a metal or a magnet, or held hydrogen."}}, "run_times": {"this_property": ["Drawing of randomly displaced supercells: 1 s on 4 vCPUs (AMD EPYC).", "r²SCAN+rVV10 single point, 32 runs (spin-polarised): from 3.1 min (54 atoms, 2 k-points) to 15 min (90 atoms, 3 k-points) on 16 vCPUs (Intel Xeon), summing to 3.4 h.", "PBEsol+U single point, 2 runs (18 atoms, spin-polarised): 18 s (36 k-points) and 51 s (72 k-points) on 4 vCPUs (Intel Xeon).", "PBEsol+U relaxation (18 atoms, 36 k-points, spin-polarised, 4 steps): 44 s on 16 vCPUs (Intel Xeon).", "PBEsol+U single point with band energies, 2 runs (18 atoms, 72 k-points, spin-polarised): 24 s (bands at 23 k-points) and 27 s (bands at 29 k-points) on 16 vCPUs (Intel Xeon).", "PBEsol+U single point with band energies (18 atoms, 72 k-points, bands at 6 k-points, spin-polarised): 71 s on 4 vCPUs (Intel Xeon).", "PBEsol+U DFPT permittivity and Born charges with their ground state (18 atoms, 36 k-points, 144-point k-mesh for the field's response in a reduced basis, spin-polarised): 4.8 min on 16 vCPUs (Intel Xeon).", "phono3py and FourPhonon, phonon Boltzmann transport with three-phonon scattering and randomly sampled four-phonon processes, after a fit of force constants to given forces (9 atoms, 1,331 three-phonon q-points): 93 s on 16 vCPUs (AMD EPYC).", "Together these used 57 vCPU-hours."]}}